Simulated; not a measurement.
{"formula": "Cs3KCu2As2", "space_group": "Pm", "property": "relaxed structure and formation energy", "method": {"name": "r²SCAN+rVV10", "program": "dft"}, "notes": ["The hull is built from a list of measured and predicted phases of these elements, in the same method. Most of those were relaxed by a learned potential and then loosely by DFT, which in a few left the potential's cell as it was.", "In our tests the cohesive energies of 22 transition metals missed by 0.4 eV per atom on average, and a compound carries its elements' errors in proportion.", "A label such as Cs1 counts that element's sites, in the structure's order.", "The formation energy is relative to bcc Cs, bcc K, fcc Cu and grey As.", "Our list of phases has no other structure of this formula, so none was compared."], "caution": "Some of these results are doubtful; see the notes after them.", "values": {"formation_energy_eV_per_atom": -0.435, "energy_above_hull_meV_per_atom": 13, "cohesive_energy_eV_per_atom": 2.64, "band_gap_eV": 1.02, "gap_is_direct": false, "least_direct_gap_eV": 1.16, "density_g_per_cm3": 4.61, "volume_Å3_per_atom": 32.21, "magnetic_order": "none", "dimensions_of_bonding": 3, "is_polar": true, "nearest_neighbours_Å": {"Cu–As": 2.31, "K–As": 3.5, "Cs–As": 3.56, "Cs–Cu": 3.57, "Cs–K": 3.59}, "neighbours": {"Cs1": "4 Cu (2 at 3.57 and 2 at 3.77 Å), 5 Cs (4 at 3.70 to 3.87 and 1 at 4.58 Å), 4 As (1 at 3.79, 1 at 3.88 and 2 at 4.00 Å) and 2 K at 3.91 Å [1 more As at 4.65 Å]", "Cs2": "4 As (3 at 3.56 and 1 at 3.60 Å), 4 Cu (2 at 3.65 and 2 at 4.42 Å), 5 Cs (4 at 3.70 to 3.91 and 1 at 4.58 Å) and 2 K at 4.03 Å", "Cs3": "3 K (1 at 3.59, 1 at 3.94 and 1 at 4.60 Å), 4 Cu (2 at 3.60 and 2 at 3.73 Å), 5 As at 3.82 to 4.45 Å and 4 Cs (2 at 3.83 and 2 at 3.91 Å) [2 more As at 5.00 Å]", "K": "4 As (2 at 3.50, 1 at 3.63 and 1 at 3.67 Å), 2 Cu at 3.55 Å and 7 Cs (6 at 3.59 to 4.03 and 1 at 4.60 Å)", "Cu": "2 As at 2.31 and 2.32 Å (175° apart), 2 Cu at 3.00 and 3.17 Å, 1 K at 3.55 Å and 5 Cs at 3.57 to 3.77 Å", "As1 and As2": "2 Cu at 2.31 to 2.32 Å (81 to 86° apart), 2 K at 3.50 to 3.67 Å and 6 Cs at 3.56 to 4.00 Å"}, "lowest_mixture_of_other_formulas": [{"formula": "Cs2CuAs", "space_group": "Cmcm", "share_of_atoms": 0.5, "formation_energy_eV_per_atom": -0.447, "structure_is_by_analogy": true}, {"formula": "CsKCuAs", "space_group": "P2_1/m", "share_of_atoms": 0.5, "formation_energy_eV_per_atom": -0.449, "structure_is_from": "OQMD"}], "energy_above_that_mixture_meV_per_atom": 13}, "structure": {"cell": {"a": 6.254, "b": 6.167, "c": 7.125, "beta": 110.32}, "sites": [["Cs", "1a", 0, 0, 0], ["Cs", "1a", 0.3575, 0, 0.6806], ["Cs", "1b", 0.1023, 0.5, 0.3389], ["K", "1b", 0.7605, 0.5, 0.6531], ["Cu", "2c", 0.5516, 0.2432, 0.1785], ["As", "1a", 0.7583, 0, 0.4198], ["As", "1b", 0.3761, 0.5, 0.936]], "relaxed_in": "r²SCAN+rVV10", "before_relaxation": {"source": "a calculated one from the Open Quantum Materials Database", "space_group": "Pm", "cell": {"a": 6.701, "b": 6.456, "c": 6.744, "beta": 110.66}, "sites": [["Cs", "1a", 0, 0, 0], ["Cs", "1a", 0.3399, 0, 0.6647], ["Cs", "1b", 0.0221, 0.5, 0.3536], ["K", "1b", 0.6842, 0.5, 0.6777], ["Cu", "2c", 0.5122, 0.2513, 0.1822], ["As", "1a", 0.7369, 0, 0.4034], ["As", "1b", 0.3015, 0.5, 0.9453]]}}, "notes_on_the_results": {"notes": ["DFT reaches this structure both by itself and after a learned potential has taken the relaxation's first steps. No distortion of lower symmetry was looked for, except any that an order of spins or orbitals brings, so the crystal may be unstable against one.", "The crystal's relaxation moved far from the starting structure.", "No moments survive from a start with parallel spins.", "The band gap is indirect, from Γ to the zone-boundary point k = (0, 0, 0.5). The least direct gap lies at Γ. Here k is in the reciprocal axes of the conventional cell.", "At its size, the gap in r²SCAN+rVV10 is typically 20 to 40% too narrow, by our tests, and can be under half the real one."], "on_the_method": {"known_error": "On compounds with a large volume per atom in our tests, it missed measured formation enthalpies by 0.06 eV per atom and volumes by 1.7% on average. Its competing phases and elements may have used any of our builds. Put on one zero, their energies agreed within 0.13 meV per atom in nine of ten, but about one magnetic run in fifty ended in another state."}}, "run_times": {"relaxation_and_ground_state": ["The learned potential PET-MAD, first guess at the structure, which DFT may not use (8 atoms): 14 s on 4 vCPUs (AMD EPYC).", "r²SCAN+rVV10 single point, 3 runs (8 atoms): from 37 s (36 k-points, spin-polarised) to 41 s (150 k-points) on 4 vCPUs (Intel Xeon), summing to 1.9 min.", "r²SCAN+rVV10 relaxation, 3 runs (8 atoms): from 17 s (24 k-points, 2 steps) to 43 s (36 k-points, 6 steps) on 4 vCPUs (Intel Xeon), summing to 90 s.", "r²SCAN+rVV10 single point with band energies (8 atoms, 36 k-points, bands at 103 k-points): 19 s on 16 vCPUs (Intel Xeon).", "r²SCAN+rVV10 single point with band energies (8 atoms, 36 k-points, bands at 29 k-points): 22 s on 4 vCPUs (Intel Xeon).", "Together these used 21 vCPU-minutes."]}}